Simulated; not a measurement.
{"formula": "La2ZnGa10", "space_group": "I4/mmm", "property": "surface energy and work function", "of": {"face": "(0 0 1)", "termination": "half a plane of Zn, with 2 Ga at 1.29 Å beneath it as cut"}, "method": {"name": "r²SCAN on a slab", "program": "dft", "known_error": "In our r²SCAN tests, work functions were 0.2 eV too low on average and up to 0.7 (37 faces of 16 crystals), and five elements' mean surface energies within 21% of measurement; compounds' are untested."}, "notes": ["The surface stress is rough: in our test on one face of a metal, it went from 0.8 to 1.9 N/m with the mesh and the thickness.", "The cut leaves half of one plane on each side, and a face that ends in a whole plane can have very different values.", "The cut breaks 19.5 Zn–Ga (2.61 Å) and 9.8 Ga–Ga (2.59 Å) bonds per nm², for the two new faces together.", "The slab is bare and stoichiometric. A learned potential (PET-OMat) chose its cut and starting positions, from which r²SCAN relaxed it. A reconstruction may have been missed, and no other thickness was tried."], "structure": {"cell": {"a": 4.527, "c": 25.134}, "sites": [["La", "4e", 0, 0, 0.1469], ["Zn", "2a", 0, 0, 0], ["Ga", "4d", 0, 0.5, 0.25], ["Ga", "4e", 0, 0, 0.3011], ["Ga", "4e", 0, 0, 0.3986], ["Ga", "8g", 0, 0.5, 0.0515]], "relaxed_in": "r²SCAN", "starting_structure": "a guess, made by putting other elements into another crystal's structure, and relaxing or resizing it with learned potentials", "slab": {"atoms": 26, "thickness_A": 12.6, "surface_cell": {"a": 6.4, "b": 6.4, "gamma": 90.0}}}, "values": {"surface_energy_J_per_m2": 1.06, "work_function_eV": 4.61, "tensile_surface_stress_averaged_over_directions_N_per_m": 3.8, "outer_atoms_move_out_from_slab_middle_A": {"Zn": -0.21}}, "ground_state": {"method": "r²SCAN", "program": "dft", "energy_above_hull_meV_per_atom": 8, "magnetic_order": "none"}, "notes_on_the_results": {"notes": ["Another cut of this face gives 0.98 J/m², as the mean of its two sides."]}, "run_times": {"this_property": ["The learned potential PET-OMat, first guess at the structure, which DFT may not use (13 atoms): 6 s on 4 vCPUs (AMD EPYC).", "The learned potential PET-OMat, screening and relaxations of candidate slabs, 4 runs: from 48 s (at most 112 atoms, 1 face) to 6.4 min (at most 112 atoms, 13 faces) on 16 vCPUs, summing to 12 min.", "r²SCAN relaxation in a fixed cell, 4 runs (cell with vacuum): from 41 s (65 atoms, 16 k-points, 4 steps) to 2.4 min (39 atoms, 24 k-points, 6 steps) on 16 vCPUs, summing to 4.8 min.", "r²SCAN single point, 8 runs: from 24 s (26 atoms, 81 k-points, cell with vacuum) to 2.5 min (13 atoms, 1,044 k-points) on 16 vCPUs, summing to 7.3 min.", "Together these used 6.5 vCPU-hours.", "These runs were for 4 cuts of its faces together."]}}